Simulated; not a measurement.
{"formula": "CaCuF5", "space_group": "C2/c", "property": "magnetic ordering temperature, exchange couplings and magnons", "method": {"name": "r²SCAN fit to collinear orders' energies, with a classical Monte Carlo", "program": "The DFT code and UppASD 6.0.2", "known_error": "Our tests had too few crystals with such spins to give its error."}, "notes": ["The couplings are from the energies of collinear orders, with the relaxed crystal held. 16 runs were made, in cells of up to 28 atoms. The k-meshes have 30 to 60 points.", "The Curie–Weiss temperature is much rougher than an ordering temperature, and can have the wrong sign where couplings compete.", "With the same couplings, quantum spins S would have mean-field and Curie–Weiss temperatures (S + 1)/S times as large as these classical ones.", "The remaining notes are on the crystal's structure and ground state.", "r²SCAN can choose the wrong magnetic order, or give one to a crystal that really has none."], "caution": "Some of these results are doubtful; see the notes after them.", "structure": {"cell": {"a": 8.902, "b": 6.374, "c": 7.491, "beta": 114.99}, "sites": [["Ca", "4e", 0, 0.454, 0.25], ["Cu", "4a", 0, 0, 0], ["F", "4e", 0, 0.0663, 0.25], ["F", "8f", 0.0132, 0.293, 0.9747], ["F", "8f", 0.2278, 0.0221, 0.6173]], "relaxed_in": "r²SCAN", "starting_structure": "a calculated one from the Materials Project"}, "values": {"neel_temperature_K": null}, "ground_state": {"method": "r²SCAN", "program": "dft", "energy_above_hull_meV_per_atom": 9, "magnetic_order": "antiferromagnetic"}, "notes_on_the_results": {"notes": ["This fit gave KCuF₃ five times its measured temperature, so with spins on Cu none of the figures below is given as a value.", "They are fitted to E = −Σ J e·e over pairs of unit vectors, so a positive J favours parallel spins. There are 7 couplings, out to 7.5 Å, which take in those of longer bonds. Of the couplings, 3 are too small to tell from none, and taken as none. The fit misses the energies by 0.07 meV per spin, where those energies span 120 meV per spin. The spins are Cu 2.0 μB, by the orders' net moments.", "The chief couplings in meV, each with the first atom's number of such neighbours and how their spins lie: Cu–Cu −56.1 (2 at 3.75 Å, opposed), −1.8 (2 at 6.37 Å, opposed), −0.41 (4 at 7.39 Å, parallel), −2.3 (2 at 7.49 Å, parallel).", "All of one atom's couplings add up to: Cu +110 meV. In such a sum each counts as positive where it favours this order. In the model, parallel spins lie 116 meV per spin above this order, with the structure held.", "In the model this order is stable against every small turn, so no spiral, canting or other order lies lower.", "In a classical Monte Carlo (UppASD) it orders at 50 K, against 424 K in mean field. In one direction its order has next to no stiffness, since its layers or chains are hardly coupled or since couplings cancel, and a lone layer or chain of such spins never quite orders. So the Monte Carlo's figure is only an estimate: the temperature at which the order spreads across the finite sample that was simulated, or across one of its layers. Whether and where the real crystal orders would depend on its anisotropy and on quantum fluctuations, which are left out. The Curie–Weiss temperature is −471 K for these classical spins.", "Magnons, by UppASD's linear spin-wave theory without anisotropy: their band is 105 meV wide, and long waves travel at 59 km/s in the fastest direction. The long waves' speed in the slowest direction couldn't be settled.", "The remaining notes are on the crystal's structure and ground state.", "Without a U, the gap in r²SCAN of a compound with moments on an open d shell can be several times too narrow."]}, "run_times": {"this_property": ["r²SCAN single point, 15 runs (spin-polarised): from 8 s (14 atoms, 60 k-points) to 18 s (28 atoms, 30 k-points) on 16 vCPUs (AMD EPYC), summing to 3.0 min.", "r²SCAN single point (14 atoms, 60 k-points, spin-polarised): 16 s on 4 vCPUs (AMD EPYC).", "UppASD, classical Heisenberg Monte Carlo temperature scan with the model's ground state and spin waves (4 spins and 20 couplings per cell, supercells of some thousands of spins): 20 s on 16 vCPUs (AMD EPYC).", "Together these used 54 vCPU-minutes."]}}